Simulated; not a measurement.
{"formula": "MoN", "space_group": "P6_3mc", "property": "the elastic constants, and the bulk, shear and Young's moduli", "method": {"name": "small strains, starting from the crystal as relaxed in rev-vdW-DF2", "program": "VASP 6.6.1", "run_in": "rev-vdW-DF2", "as_run": ["VASP strained the relaxed crystal, in rev-vdW-DF2."], "in_general": "The cell is strained slightly along each independent direction, its atoms are relaxed, and the elastic constants are read from the stresses, in the ground state's own method and magnetic order. The moduli are Hill's means for a dense polycrystal at 0 K. They say how a perfect crystal gives at first, and nothing of when it yields or breaks. Our DFT code, VASP or ABINIT gives the forces and stresses, and our own scripts fit the constants to them. Outside our DFT code they also relax the atoms, and they correct VASP's stress for its cutoff."}, "notes": ["VASP strained the relaxed crystal, in rev-vdW-DF2."], "caution": "Some of these results are doubtful; see the notes after them.", "values": {"bulk_modulus_in_GPa": 349, "shear_modulus_in_GPa": 218, "Young's_modulus_in_GPa": 542}, "structure": {"cell": {"a": 5.722, "c": 5.652}, "sites": [["Mo", "2a", 0, 0, 0], ["Mo", "6c", 0.4891, 0.5109, 0.0063], ["N", "2b", "1/3", "2/3", 0.7349], ["N", "6c", 0.1666, 0.8334, 0.2617]], "relaxed_in": "rev-vdW-DF2", "starting_structure": "a measured one from the Crystallography Open Database"}, "notes_on_the_results": {"notes": ["Elastic constants in GPa (atoms relaxed under strains of about 2%, x along a and y in the plane of a and b): C₁₁ = 554, C₁₂ = 197, C₁₃ = 231, C₃₃ = 750, C₄₄ = 266.", "A polycrystal, by Hill's mean: bulk modulus 349 GPa, shear modulus 218 GPa, Young's modulus 542 GPa, Poisson's ratio 0.24.", "A strain moves atoms by up to 0.06 Å, so a constant may depend on the strain's size."]}, "run_times": {"this_calculation": ["The learned potential PET-OMat, finite-difference Hessian to precondition DFT's relaxation, 5 runs (16 atoms): 9 to 12 s each on 4 vCPUs (AMD EPYC), summing to 53 s.", "VASP, rev-vdW-DF2 relaxation in a fixed cell for the elastic constants, 5 runs (16 atoms, 10×10×10 k-mesh): from 8.7 min (5 steps) to 58 min (8 steps) on 32 vCPUs (AMD EPYC), summing to 2.3 h.", "VASP, rev-vdW-DF2 single point for the elastic constants (16 atoms, 10×10×10 k-mesh): 2.7 min on 32 vCPUs (AMD EPYC).", "Together these used 74 vCPU-hours."]}}